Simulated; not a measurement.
{"formula": "Ca3CuAu3", "space_group": "C2/m", "property": "plasma frequency and Fermi velocity", "method": {"name": "r²SCAN", "program": "The DFT code and BoltzTraP2 26.3.1", "known_error": "In our tests on 28 metals, its plasma frequencies missed the measured ones by 13% in the median and were mostly too high, most of all in the magnets Fe and FeSn, at 1.7 and 2.6 times the measured."}, "notes": ["BoltzTraP2 interpolated the bands from 12194 irreducible k-points. The sums over the Fermi surface are at 300 K, without spin–orbit coupling. The plasma frequency is Drude's, unscreened. All electrons are taken to have one mean free path λ, which isn't calculated. Correlations that make electrons heavier are left out."], "structure": {"cell": {"a": 10.84, "b": 4.22, "c": 15.073, "beta": 109.09}, "sites": [["Ca", "4i", 0.0338, 0, 0.3907], ["Ca", "4i", 0.1035, 0, 0.9204], ["Ca", "4i", 0.2453, 0, 0.2365], ["Cu", "4i", 0.268, 0, 0.6084], ["Au", "4i", 0.3614, 0, 0.4549], ["Au", "4i", 0.383, 0, 0.9215], ["Au", "4i", 0.4682, 0, 0.7616]], "relaxed_in": "r²SCAN", "starting_structure": "a calculated one from the Alexandria database"}, "values": {"plasma_frequency_eV": 3.83, "rms_fermi_velocity_1e5_m_per_s": 5.26, "resistivity_times_mean_free_path_1e-16_ohm_m2": 19.7, "lowest_plasma_frequency_eV": 3.27, "highest_plasma_frequency_eV": 4.45, "resistivity_times_mean_free_path_along_best_axis_1e-16_ohm_m2": 17.0, "resistivity_times_mean_free_path_along_worst_axis_1e-16_ohm_m2": 25.6}, "ground_state": {"method": "r²SCAN", "program": "dft", "energy_above_hull_meV_per_atom": 41, "magnetic_order": "none"}, "notes_on_the_results": {"notes": ["The plasma frequency is 4.45 eV at 9° from the normal to the ab plane, 3.68 along b and 3.27 at 9° from a, with a root mean square of 3.83. On their own k-mesh, these sums have 0.47 states per eV and atom at the Fermi level.", "The resistivity times λ is 17.0 × 10⁻¹⁶ Ω m² at 16° from the normal to the ab plane, 18.4 along b and 25.6 at 16° from a, with a harmonic mean of 19.7."]}, "run_times": {"this_property": ["r²SCAN single point with band energies, 30 runs (14 atoms, 144 k-points): from 28 s (bands at 64 k-points) to 95 s (bands at 813 k-points) on 16 vCPUs, summing to 30 min.", "BoltzTraP2, band interpolation and Boltzmann transport, 4 runs (14 atoms): from 4 s (7 bands, 64 irreducible k-points) to 16 s (8 bands, 1,573 irreducible k-points) on 4 vCPUs (AMD EPYC), summing to 31 s.", "BoltzTraP2, band interpolation and Boltzmann transport, 2 runs (14 atoms, 8 bands): 47 s (3,946 irreducible k-points) and 6.9 min (12,194 irreducible k-points) on 32 vCPUs.", "Together these used 12 vCPU-hours."]}}